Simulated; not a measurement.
{"formula": "Ir3Si", "space_group": "I4/mcm", "property": "surface energy and work function", "of": {"face": "(1 1 0)", "termination": "half a plane of Ir, with Ir at 0.49 Å beneath it as cut"}, "method": {"name": "r²SCAN on a slab", "program": "dft", "known_error": "In our r²SCAN tests, work functions were 0.2 eV too low on average and up to 0.7 (37 faces of 16 crystals), and five elements' mean surface energies within 21% of measurement; compounds' are untested."}, "notes": ["The surface stress is rough: in our test on one face of a metal, it went from 0.8 to 1.9 N/m with the mesh and the thickness.", "The cut leaves half of one plane on each side, and a face that ends in a whole plane can have very different values.", "The cut breaks 40.6 Ir–Ir (2.71 to 2.77 Å) and 13.5 Ir–Si (2.62 Å) bonds per nm², for the two new faces together.", "The slab is bare and stoichiometric. A learned potential (PET-OMat) chose its cut and starting positions, from which r²SCAN relaxed it. A reconstruction may have been missed, and no other thickness was tried.", "The values leave out spin–orbit coupling."], "structure": {"cell": {"a": 5.244, "c": 7.978}, "sites": [["Ir", "4a", 0, 0, 0.25], ["Ir", "8h", 0.184, 0.684, 0], ["Si", "4b", 0, 0.5, 0.25]], "relaxed_in": "r²SCAN", "starting_structure": "a calculated one from the Materials Project", "slab": {"atoms": 24, "thickness_A": 11.1, "surface_cell": {"a": 5.45, "b": 5.45, "gamma": 94.2}}}, "values": {"surface_energy_J_per_m2": 2.79, "work_function_eV": 4.88, "tensile_surface_stress_averaged_over_directions_N_per_m": 1.6, "outer_atoms_move_out_from_slab_middle_A": {"Ir": -0.33}}, "ground_state": {"method": "r²SCAN", "program": "dft", "energy_above_hull_meV_per_atom": 29, "magnetic_order": "none"}, "notes_on_the_results": {"notes": ["Another cut of this face gives 3.08 J/m², as the mean of its two sides."]}, "run_times": {"this_property": ["The learned potential PET-OMat, first guess at the structure, which DFT may not use (8 atoms): 7 s on 4 vCPUs (Intel Xeon).", "The learned potential PET-OMat, screening and relaxations of candidate slabs, 3 runs (at most 112 atoms): from 30 s (1 face) to 6.5 min (12 faces) on 16 vCPUs (AMD EPYC), summing to 7.5 min.", "r²SCAN relaxation in a fixed cell, 4 runs (24 atoms, 49 k-points, cell with vacuum): from 44 s to 5.2 min (both of those: 5 steps) on 16 vCPUs, summing to 11 min.", "r²SCAN single point, 4 runs (24 atoms, cell with vacuum): from 21 s (121 k-points) to 1.8 min (110 k-points) on 16 vCPUs, summing to 3.4 min.", "r²SCAN single point, 3 runs (8 atoms): from 29 s (1,800 k-points) to 48 s (1,650 k-points) on 4 vCPUs (AMD EPYC), summing to 1.9 min.", "Together these used 5.9 vCPU-hours.", "These runs were for 4 cuts of its faces together."]}}